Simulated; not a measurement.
{"formula": "RbCu2TaSe4", "space_group": "Ama2", "property": "electric field gradients and quadrupole couplings", "method": {"name": "r²SCAN+rVV10", "program": "dft", "known_error": "In our tests on 74 crystals, 83 quadrupole couplings of various elements lay typically 10% from the measured ones, and within 25% four times in five, though small ones can be far off."}, "notes": ["The gradients are for atoms at rest. Vzz is the tensor's principal value of largest size. A coupling is the size of eQVzz/h, for the isotope's tabulated quadrupole moment Q (Stone, IAEA, INDC(NDS)-0833, 2021). A site's number counts its element's sites in the structure's order.", "Spin–orbit coupling is left out, which can move the gradients at and beside Ta. In our tests it moved some heavy elements' by next to nothing, and Bi's in Bi₂Se₃ by over half.", "The remaining notes are on the crystal's structure and ground state.", "r²SCAN+rVV10 puts Cu's and Ag's filled d levels too high, so such a compound's gap is typically 0.6 to 1.1 eV too narrow, and can close."], "caution": "Some of these results are doubtful; see the notes after them.", "values": {"sites": {"Rb": {"Vzz_1e21_V_per_m2": -1.29, "asymmetry": 0.22, "isotope": "87Rb", "quadrupole_coupling_size_MHz": 4.17, "highest_NQR_line_MHz": 2.1}, "Cu1": {"Vzz_1e21_V_per_m2": -1.31, "asymmetry": 0.93, "Vzz_axis": "at 47° to its shortest bond (to Se)", "isotope": "63Cu", "quadrupole_coupling_size_MHz": 6.97, "highest_NQR_line_MHz": 3.96}, "Cu2": {"Vzz_1e21_V_per_m2": -1.67, "asymmetry": 0.35, "Vzz_axis": "at 36° to its shortest bond (to Se)", "isotope": "63Cu", "quadrupole_coupling_size_MHz": 8.88, "highest_NQR_line_MHz": 4.53}, "Ta": {"Vzz_1e21_V_per_m2": -6.17, "asymmetry": 0.14, "isotope": "181Ta", "quadrupole_coupling_size_MHz": 473, "highest_NQR_line_MHz": 101}, "Se1": {"Vzz_1e21_V_per_m2": 10.6, "asymmetry": 0.02}, "Se2": {"Vzz_1e21_V_per_m2": -4.63, "asymmetry": 0.47}, "Se3": {"Vzz_1e21_V_per_m2": 9.8, "asymmetry": 0.49}}}, "structure": {"cell": {"a": 7.672, "b": 19.143, "c": 5.663}, "sites": [["Rb", "4b", 0.25, 0.1829, 0], ["Cu", "4a", 0, 0, 0.2634], ["Cu", "4b", 0.25, 0.3944, 0.247], ["Ta", "4b", 0.25, 0.392, 0.7472], ["Se", "4b", 0.25, 0.291, 0.4957], ["Se", "4b", 0.25, 0.4971, 0.4994], ["Se", "8c", 0.0067, 0.1062, 0.4959]], "relaxed_in": "r²SCAN+rVV10", "starting_structure": "a measured one from the Crystallography Open Database"}, "ground_state": {"method": "r²SCAN+rVV10", "program": "dft", "energy_above_hull_meV_per_atom": 0, "magnetic_order": "none"}, "notes_on_the_results": {"notes": ["By Löwdin's projections, Cu1's d orbitals hold 9.75 electrons, and dxy + dx²−y² − (dxz + dyz)/2 − dz² is +0.03, with z along the axis of Vzz; Cu2's d orbitals hold 9.75 electrons, and dxy + dx²−y² − (dxz + dyz)/2 − dz² is +0.03, with z along the axis of Vzz. These counts move charge from anions to cations, so they compare only between sites with like neighbours, and to about 0.03 electron. A positive imbalance makes Vzz more positive, but uneven p orbitals, which aren't counted, often outweigh it.", "Where the asymmetry is near 1, Vzz's sign and axis say little."]}, "run_times": {"this_property": ["r²SCAN+rVV10 single point with electric field gradients (16 atoms, 120 k-points): 31 s on 16 vCPUs (AMD EPYC).", "r²SCAN+rVV10 single point (16 atoms, 120 k-points): 51 s on 16 vCPUs (AMD EPYC).", "Together these used 22 vCPU-minutes."]}}